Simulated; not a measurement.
{"formula": "Ba4Pd3Ag", "space_group": "Pmm2", "property": "electric field gradients and quadrupole couplings", "method": {"name": "r²SCAN", "program": "our DFT code", "known_error": "In our tests on 74 crystals, 83 quadrupole couplings of various elements lay typically 10% from the measured ones, and within 25% four times in five, though small ones can be far off."}, "notes": ["The gradients are for atoms at rest. Vzz is the tensor's principal value of largest size. A coupling is the size of eQVzz/h, for the isotope's tabulated quadrupole moment Q (Stone, IAEA, INDC(NDS)-0833, 2021). A site's number counts its element's sites in the structure's order."], "caution": "Some of these results are doubtful; see the notes after them.", "values": {"sites": {"Ba1": {"Vzz_1e21_V_per_m2": 1.38, "asymmetry": 0.38, "Vzz_axis": "along b", "isotope": "137Ba", "quadrupole_coupling_size_MHz": 7.89, "highest_NQR_line_MHz": 4.04}, "Ba2": {"Vzz_1e21_V_per_m2": -1.2, "asymmetry": 0.02, "Vzz_axis": "along a", "isotope": "137Ba", "quadrupole_coupling_size_MHz": 6.84, "highest_NQR_line_MHz": 3.42}, "Ba3": {"Vzz_1e21_V_per_m2": -4.9, "asymmetry": 0.68, "Vzz_axis": "along a", "isotope": "137Ba", "quadrupole_coupling_size_MHz": 28.0, "highest_NQR_line_MHz": 15.0}, "Ba4": {"Vzz_1e21_V_per_m2": -5.22, "asymmetry": 0.91, "Vzz_axis": "along a", "isotope": "137Ba", "quadrupole_coupling_size_MHz": 29.8, "highest_NQR_line_MHz": 16.8}, "Pd1": {"Vzz_1e21_V_per_m2": 6.53, "asymmetry": 0.47, "isotope": "105Pd", "quadrupole_coupling_size_MHz": 104, "highest_NQR_line_MHz": 30.1}, "Pd2": {"Vzz_1e21_V_per_m2": 6.96, "asymmetry": 0.65, "isotope": "105Pd", "quadrupole_coupling_size_MHz": 111, "highest_NQR_line_MHz": 31.1}, "Pd3": {"Vzz_1e21_V_per_m2": 4.88, "asymmetry": 0.84, "isotope": "105Pd", "quadrupole_coupling_size_MHz": 77.9, "highest_NQR_line_MHz": 21.2}, "Ag": {"Vzz_1e21_V_per_m2": 8.37, "asymmetry": 0.46}}}, "structure": {"cell": {"a": 4.462, "b": 4.79, "c": 11.968}, "sites": [["Ba", "1a", 0, 0, 0], ["Ba", "1b", 0, 0.5, 0.2877], ["Ba", "1c", 0.5, 0, 0.5061], ["Ba", "1d", 0.5, 0.5, 0.7666], ["Pd", "1a", 0, 0, 0.711], ["Pd", "1b", 0, 0.5, 0.5666], ["Pd", "1c", 0.5, 0, 0.2081], ["Ag", "1d", 0.5, 0.5, 0.0767]], "relaxed_in": "r²SCAN", "starting_structure": "a calculated one from the Alexandria database"}, "ground_state": {"method": "r²SCAN", "program": "our DFT code", "energy_above_hull_meV_per_atom": 5, "magnetic_order": "none"}, "notes_on_the_results": {"notes": ["The gradient at Pd1, Pd2 and Pd3 is what is left of large parts that cancel. In our repeats of gradients over 0.3 × 10²¹ V/m² that passed our other checks, our DFT code's and VASP's sizes differed by over a quarter at 3 of 36 sites of Pd and 12 of 55 of Pt.", "At Pd1, Pd2, Pd3 and Ag, a coarser mesh of k-points may change the gradient by up to a quarter, or by 0.04 × 10²¹ V/m² where it is small.", "Where the asymmetry is near 1, Vzz's sign and axis say little."]}, "run_times": {"this_property": ["Our DFT code, r²SCAN single point with electric field gradients, 2 runs (8 atoms): 22 s (720 k-points) and 40 s (1,560 k-points) on 16 vCPUs (AMD EPYC)."]}}